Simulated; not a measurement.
{"formula": "YMg9Cu2", "space_group": "I4_1/amd", "property": "relaxed structure and formation energy", "method": {"name": "r²SCAN", "program": "dft", "known_error": "On alloys and other crystals with few anions or none in our tests, it missed measured formation enthalpies by 0.05 eV per atom and volumes by 1.5% on average. Its competing phases and elements may have used any of our builds. Put on one zero, their energies agreed within 0.13 meV per atom in nine of ten, but about one magnetic run in fifty ended in another state."}, "notes": ["A learned potential took the relaxation's first steps, and DFT finished it. No distortion of lower symmetry was looked for, except any that an order of spins or orbitals brings, so the crystal may be unstable against one.", "The hull is built from a list of measured and predicted phases of these elements, in the same method. Most of those were relaxed by a learned potential and then loosely by DFT, which in a few left the potential's cell as it was.", "In our tests the cohesive energies of 22 transition metals missed by 0.4 eV per atom on average, and a compound carries its elements' errors in proportion.", "The states at the Fermi level are averaged over about 0.1 eV.", "A label such as Mg1 counts that element's sites, in the structure's order.", "The formation energy is relative to hcp Y (ferromagnetic in r²SCAN, unlike the real metal; the moments lower that metal by about 40 meV per Y atom), hcp Mg and fcc Cu.", "Our list of phases has no other structure of this formula, so none was compared."], "values": {"formation_energy_eV_per_atom": -0.031, "energy_above_hull_meV_per_atom": 54, "cohesive_energy_eV_per_atom": 2.31, "band_gap_eV": 0.0, "states_at_fermi_level_per_eV_per_atom": 0.36, "unenhanced_sommerfeld_coefficient_mJ_per_K2_per_mol_of_atoms": 0.85, "density_g_per_cm3": 2.87, "volume_Å3_per_atom": 20.99, "magnetic_order": "none", "dimensions_of_bonding": 3, "is_polar": false, "nearest_neighbours_Å": {"Mg–Cu": 2.78, "Mg–Mg": 2.84, "Y–Mg": 3.54}, "neighbours": {"Y": "18 Mg (8 at 3.54, 2 at 3.70 and 8 at 3.84 Å)", "Mg1": "8 Mg at 3.04 Å, 4 Cu at 3.06 Å and 2 Y at 3.70 Å", "Mg2": "2 Cu at 2.78 and 2.79 Å, 8 Mg at 2.84 to 3.14 Å and 2 Y at 3.54 and 3.84 Å", "Cu": "10 Mg (4 at 2.78, 4 at 2.79 and 2 at 3.06 Å)"}, "lowest_mixture_of_other_formulas": [{"formula": "Y5Mg16Cu5", "space_group": "Cmcm", "share_of_atoms": 0.433, "formation_energy_eV_per_atom": -0.143, "structure_is_from": "the Materials Project"}, {"formula": "Mg", "share_of_atoms": 0.317}, {"formula": "Mg2Cu", "space_group": "Fddd", "share_of_atoms": 0.25, "formation_energy_eV_per_atom": -0.095, "structure_is_from": "the Materials Project"}], "energy_above_that_mixture_meV_per_atom": 54}, "structure": {"origin_choice": 2, "cell": {"a": 11.672, "c": 7.393}, "sites": [["Y", "4a", 0, 0.75, 0.125], ["Mg", "4b", 0, 0.25, 0.375], ["Mg", "32i", 0.1218, 0.0535, 0.1859], ["Cu", "8d", 0, 0, 0.5]], "relaxed_in": "r²SCAN", "before_relaxation": {"source": "a guess, made by putting other elements into a known structure and scaling its cell", "space_group": "I4_1/amd", "origin_choice": 2, "cell": {"a": 11.708, "c": 7.465}, "sites": [["Y", "4a", 0, 0.75, 0.125], ["Mg", "4b", 0, 0.25, 0.375], ["Mg", "32i", 0.1222, 0.0518, 0.1882], ["Cu", "8d", 0, 0, 0.5]]}}, "notes_on_the_results": {"notes": ["No lower state came from starting with parallel or opposed spins."]}, "run_times": {"relaxation_and_ground_state": ["The learned potential PET-MAD, first guess at the structure, which DFT may not use (24 atoms): 14 s on 4 vCPUs (Intel Xeon).", "r²SCAN single point, 3 runs (24 atoms): from 27 s (96 k-points, light settings) to 31 s (3×3×3 k-mesh, spin-polarised) on 4 vCPUs (Intel Xeon), summing to 88 s.", "r²SCAN single point, 8 runs: from 15 s (24 atoms, 81 k-points, spin-polarised, light settings) to 2.0 min (48 atoms, 108 k-points, spin-polarised, light settings) on 16 vCPUs (Intel Xeon), summing to 6.8 min.", "r²SCAN relaxation (24 atoms, 96 k-points, 5 steps): 17 s on 16 vCPUs (Intel Xeon).", "r²SCAN single point with band energies (24 atoms, 96 k-points, bands at 51 k-points): 24 s on 16 vCPUs (Intel Xeon).", "Together these used 2.1 vCPU-hours."]}}